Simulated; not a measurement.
{"material": "AlN with Mg on 25% of the cation sites and Zr on 25% of the cation sites, with the dopants filling whole columns along c, stress-free", "series": ["AlN with 12 Mg on cation sites and 12 Zr on cation sites, in a cell of 48 formula units, stress-free: the dopants' arrangement changes", "AlN with n Mg on cation sites and n Zr on cation sites, in a cell of 48 formula units, with the dopants filling whole columns along c, stress-free: the number n changes"], "method": "Plane-wave PAW DFT in our DFT code, with static nuclei, in a neutral periodic cell of 48 formula units, Al24Mg12Zr12N48. Structures were searched with the learned potential PET-MAD, which also proposed the steps, and relaxed on r²SCAN+rVV10's forces at the k-point (¼, ¼, ¼). Values in r²SCAN, PBEsol and LDA are each relaxed again in that functional, on its own lattice, and HSE06's are single points on the r²SCAN+rVV10 structures. Energies, gaps and charges are taken on four k-points that include Γ, after a search for lower electronic states, which also tries spin in the main method, and in the others if the gap is narrow. A gap is between the last filled and the first empty level there, a defect's included. The smooth cutoff is centred at 570 eV, or 510 eV in HSE06. The cell's size and c/a are free, and it keeps its hexagonal shape. Coordinations are Hoppe's effective ones, with their weighted bond lengths. The dopants' and vacancies' sites aren't searched again in the reversed state, so it can differ in energy. Uniform reversal is a climbing elastic band on which the columns of atoms along c are held in step. The atoms are otherwise free. A barrier is its top over the starting state. That top wasn't tested for a second unstable direction, so a lower way may lie beside it. The polarisation is half the charge that a reversal moves along c, by Berry phases. Those phases, and the images' and the reversed state's energies, are at (¼, ¼, ¼). The steepest slope is the field along c at which the band's own path would run downhill throughout. Nothing is relaxed in a field, so it only estimates the intrinsic coercive field. Real films switch by nuclei and moving walls, at lower fields. The free path holds no atoms, and its barrier depends on the cell's size. It was searched with PET-MAD, on which its way between the saddles rests. The other methods have only the saddle that is highest in the main one.", "known_errors": ["The checks against measurements give mean differences, for r²SCAN+rVV10 unless another method is named. Our marks were set beforehand. A value's is in brackets, and changes between compositions or stresses have to be within 50% of their size, with 80% going the right way.", "The polarisation, against the remanent one of AlScN, AlBN, AlYN, AlGdN, GaScN and ZnMgO films: 7% off on 15 values (mark 10%); the changes are 37% off; 6 of 6 go the right way. This met our marks.", "The steepest slope of a uniform reversal's energy against its polarisation, in stress-free cells, against alloy films' coercive fields: 4.0 times as large on 9 values (mark 50%). This missed our marks. In clamped AlScN it's 6 times. Films switch by nuclei and moving walls.", "That slope's relative changes, against those of coercive fields: the changes are 39% off; 12 of 14 go the right way. This met our marks.", "Barriers have no measured values. Other dopants weren't checked, nor the effects of vacancies.", "VASP's r²SCAN+rVV10 differs by 1% on 6 barriers (of 228 meV per formula unit on average).", "In undoped crystals, on 24 barriers (of 409 meV per formula unit on average), the differences from the RPA are 3% for r²SCAN+rVV10, 4% for r²SCAN, 8% for PBEsol, 4% for LDA and 2% for HSE06.", "The free path is searched twice, the second time harder, and the lower sound one is kept. ", "Our DFT code warns that the Berry phases' mesh is coarse, but 2×2×4 k-points changed 7 polarisations by 0.2% at most.", "Another quasi-random arrangement of the dopants changed 12 uniform barriers by 4% on average, and 19 meV per formula unit at most."], "starting_state": {"r²SCAN+rVV10": {"a_A": 3.33, "c_A": 4.987, "c_over_a": 1.497, "mean_u": 0.4058, "least_and_most_buckling_of_a_column_A": [0.29, 0.62], "volume_per_cation_site_A3": 23.94, "by_element": {"Al": {"coordination": 4.0, "bond_A": 1.904, "bader_charge_e": 2.49}, "Mg": {"coordination": 3.9, "bond_A": 2.086, "bader_charge_e": 1.7}, "Zr": {"coordination": 4.2, "bond_A": 2.094, "bader_charge_e": 2.3}, "N": {"coordination": 3.8, "bond_A": 1.976, "bader_charge_e": -2.25}}}, "gap_eV": {"r²SCAN+rVV10": 2.86, "HSE06": 3.67}}, "uniform_reversal": {"by the layered hexagonal structure": {"motion": "Each buckled layer flattens, and buckles the other way.", "barrier_meV_per_formula_unit": {"r²SCAN+rVV10": 66.0, "r²SCAN": 74.0, "PBEsol": 40.0, "LDA": 35.7, "HSE06": 63.0}, "polarisation_uC_per_cm2": {"r²SCAN+rVV10": 92.9, "r²SCAN": 93.7, "PBEsol": 89.6, "LDA": 89.8}, "steepest_slope_as_a_field_there_and_back_MV_per_cm": {"r²SCAN+rVV10": [10.9, 11.0], "r²SCAN": [12.1, 12.2], "PBEsol": [7.6, 7.7], "LDA": [7.2, 7.3]}, "reversed_state's_energy_meV_per_formula_unit": {"r²SCAN+rVV10": -1.8, "r²SCAN": -1.7, "PBEsol": -1.6, "LDA": -1.8}, "r²SCAN+rVV10": {"anions'_mean_travel_against_the_cations_A": 0.941, "effective_charge_of_an_anion_over_that_travel_e": -2.95, "images": {"charge_switched_uC_per_cm2": [0.0, 6.3, 14.5, 25.2, 40.9, 62.5, 92.5, 122.2, 144.5, 160.2, 171.2, 179.5, 185.7], "energy_meV_per_formula_unit": [0.0, 5.1, 18.0, 34.1, 49.7, 60.8, 65.8, 60.9, 49.1, 33.3, 16.6, 3.4, -1.8], "largest_force_left_eV_per_A": 0.06}}, "top": {"r²SCAN+rVV10": {"a_A": 3.458, "c_A": 4.44, "c_over_a": 1.284, "mean_u": 0.4998, "least_and_most_buckling_of_a_column_A": [-0.03, 0.03], "volume_per_cation_site_A3": 22.99, "by_element": {"Al": {"coordination": 4.1, "bond_A": 1.954, "bader_charge_e": 2.5}, "Mg": {"coordination": 4.8, "bond_A": 2.129, "bader_charge_e": 1.71}, "Zr": {"coordination": 4.7, "bond_A": 2.109, "bader_charge_e": 2.31}, "N": {"coordination": 4.3, "bond_A": 2.028, "bader_charge_e": -2.25}}}, "gap_eV": {"r²SCAN+rVV10": 1.98, "HSE06": 2.67}}}}, "lowest_free_path_found": {"search": "PET-MAD relaxed 10 paths, towards 1 reversed state. The one that was kept, by its r²SCAN+rVV10 top, began as the route by the layered hexagonal structure, taken by single columns. It has 12 high summits in PET-MAD, of which r²SCAN+rVV10 refined 1.", "barrier_meV_per_formula_unit": {"r²SCAN+rVV10": 51.3, "r²SCAN": 50.2, "PBEsol": 34.6, "HSE06": 48.4}, "r²SCAN+rVV10": {"barrier_eV_per_cell": 2.46, "barrier_over_the_lowest_uniform_one": 0.78, "columns_at_the_top": {"under a fifth of the way": 6, "on their way": 2, "over four fifths of the way": 16}}, "top": {"r²SCAN+rVV10": {"a_A": 3.348, "c_A": 4.961, "c_over_a": 1.482, "mean_u": 0.5337, "least_and_most_buckling_of_a_column_A": [-0.6, 0.59], "volume_per_cation_site_A3": 24.08, "by_element": {"Al": {"coordination": 3.9, "bond_A": 1.9, "bader_charge_e": 2.49}, "Mg": {"coordination": 3.7, "bond_A": 2.075, "bader_charge_e": 1.7}, "Zr": {"coordination": 4.3, "bond_A": 2.1, "bader_charge_e": 2.31}, "N": {"coordination": 3.7, "bond_A": 1.974, "bader_charge_e": -2.25}}}, "gap_eV": {"r²SCAN+rVV10": 2.67, "HSE06": 3.4}}}, "changes": {"from": "AlN with Mg on 25% of the cation sites and Zr on 25% of the cation sites, stress-free", "the barrier to uniform reversal by the layered hexagonal structure, in meV per formula unit": {"r²SCAN+rVV10": 19.5, "r²SCAN": 19.5, "PBEsol": 16.7, "LDA": 16.8, "HSE06": 19.5, "methods_agree_on_the_sign": "yes"}, "the barrier on the lowest free path found, in meV per formula unit": {"r²SCAN+rVV10": 13.0, "r²SCAN": 4.1, "HSE06": 13.0, "methods_agree_on_the_sign": "yes among these, but there is no value in PBEsol and LDA", "note": "The other case's record lists a doubt on this."}, "the polarisation that reverses by the layered hexagonal structure, in μC/cm²": {"r²SCAN+rVV10": -6.3, "r²SCAN": -6.7, "PBEsol": -5.7, "LDA": -4.4, "methods_agree_on_the_sign": "yes"}}, "r²SCAN+rVV10_structure_at_the_top_by_the_layered_hexagonal_structure": {"cell_A": [[10.375, 0.0, 0.0], [0.0, 11.98, 0.0], [0.0, 0.0, 8.88]], "fractional_positions": {"Al": "0.9992 0.0080 0.9776; 0.1529 0.2474 0.9766; 0.9942 0.1609 0.2238; 0.0002 0.0083 0.4754; 0.1523 0.2472 0.4746; 0.9920 0.1609 0.7278; 0.9952 0.4973 0.0042; 0.9995 0.6698 0.1968; 0.1560 0.9198 0.2267; 0.9951 0.4968 0.4445; 0.9978 0.6700 0.7575; 0.1563 0.9204 0.7269; 0.5051 0.7512 0.9786; 0.5052 0.9178 0.2276; 0.5040 0.7526 0.4759; 0.5026 0.9172 0.7253; 0.8373 0.2476 0.9944; 0.6749 0.1587 0.1978; 0.8390 0.2480 0.4567; 0.6751 0.1604 0.7580; 0.6739 0.5011 0.9936; 0.8412 0.9207 0.1975; 0.6746 0.5004 0.4597; 0.8411 0.9210 0.7560", "Mg": "0.1593 0.4131 0.2300; 0.1612 0.7559 0.9714; 0.5036 0.2458 0.9676; 0.3300 0.9944 0.4833; 0.3234 0.1652 0.7256; 0.5053 0.4143 0.7293; 0.3331 0.5002 0.4793; 0.3335 0.6764 0.7277; 0.6697 0.9956 0.9766; 0.8366 0.4109 0.2256; 0.8363 0.7529 0.9822; 0.6713 0.6724 0.2197", "Zr": "0.1535 0.4158 0.7151; 0.1586 0.7532 0.4874; 0.3301 0.9948 0.9667; 0.3249 0.1639 0.2296; 0.5077 0.4130 0.2264; 0.5085 0.2456 0.4963; 0.3319 0.5006 0.9681; 0.3349 0.6769 0.2262; 0.6776 0.0007 0.4777; 0.8341 0.4097 0.7263; 0.8404 0.7515 0.4654; 0.6689 0.6692 0.7353", "N": "0.9987 0.0028 0.2253; 0.1488 0.2415 0.2255; 0.9953 0.1660 0.4733; 0.1485 0.4087 0.4728; 0.9990 0.0030 0.7273; 0.1447 0.2435 0.7254; 0.9958 0.1669 0.9780; 0.1518 0.4094 0.9749; 0.9978 0.5131 0.2239; 0.1544 0.7589 0.2267; 0.9982 0.6520 0.4771; 0.1504 0.9241 0.4736; 0.9919 0.5146 0.7244; 0.1497 0.7600 0.7281; 0.0004 0.6537 0.9770; 0.1523 0.9263 0.9797; 0.3316 0.9884 0.2267; 0.5125 0.2359 0.2279; 0.3200 0.1752 0.4755; 0.5160 0.4178 0.4744; 0.3304 0.9849 0.7262; 0.5141 0.2369 0.7290; 0.3164 0.1704 0.9798; 0.5115 0.4228 0.9811; 0.3340 0.5013 0.2228; 0.5046 0.7625 0.2299; 0.3403 0.6784 0.4749; 0.5066 0.9103 0.4750; 0.3282 0.4984 0.7287; 0.5047 0.7615 0.7235; 0.3438 0.6744 0.9794; 0.5021 0.9063 0.9780; 0.6713 0.9968 0.2248; 0.8343 0.2363 0.2243; 0.6847 0.1700 0.4748; 0.8354 0.4124 0.4711; 0.6702 0.9973 0.7294; 0.8333 0.2355 0.7261; 0.6814 0.1683 0.9800; 0.8344 0.4131 0.9789; 0.6719 0.5023 0.2281; 0.8480 0.7613 0.2249; 0.6635 0.6634 0.4757; 0.8507 0.9230 0.4778; 0.6711 0.4990 0.7244; 0.8437 0.7598 0.7287; 0.6589 0.6613 0.9760; 0.8480 0.9243 0.9756"}}, "notes_on_the_results": {"doubts": ["In LDA no saddle was found near the free path's top, so it has no value there."]}, "run_times": ["one route's r²SCAN+rVV10 relaxations and elastic bands in our DFT code, with starts and steps from PET-MAD (96 atoms): 676 s on 8 vCPUs (AMD EPYC 9755).", "a search for paths with PET-MAD, and its r²SCAN+rVV10 saddles in our DFT code, 2 runs (96 atoms): 3,071 to 7,988 s each on 16 vCPUs (AMD EPYC 9755).", "r²SCAN+rVV10 single points in our DFT code, with a search for lower electronic states and Bader charges (96 atoms): 641 s on 8 vCPUs (AMD EPYC 9755).", "the phases, bands and saddle relaxed again in r²SCAN, in our DFT code, with steps from PET-MAD (96 atoms): 489 s on 8 vCPUs (AMD EPYC 9755).", "r²SCAN single points in our DFT code, with a search for lower electronic states (96 atoms): 441 s on 8 vCPUs (AMD EPYC 9755).", "the phases, bands and saddle relaxed again in PBEsol, in our DFT code, with steps from PET-MAD (96 atoms): 491 s on 8 vCPUs (AMD EPYC 9755).", "PBEsol single points in our DFT code, with a search for lower electronic states (96 atoms): 88 s on 8 vCPUs (AMD EPYC 9755).", "the phases, bands and saddle relaxed again in LDA, in our DFT code, with steps from PET-MAD (96 atoms): 464 s on 8 vCPUs (AMD EPYC 9755).", "LDA single points in our DFT code, with a search for lower electronic states (96 atoms): 52 s on 8 vCPUs (AMD EPYC 9755).", "HSE06 single points in our DFT code, with a search for lower electronic states (96 atoms): 44 s on one H100.", "r²SCAN+rVV10 single points in our DFT code, with a search for lower electronic states and Berry phases (96 atoms): 586 s on 8 vCPUs (AMD EPYC 9755).", "r²SCAN single points in our DFT code, with a search for lower electronic states and Berry phases (96 atoms): 549 s on 8 vCPUs (AMD EPYC 9755).", "PBEsol single points in our DFT code, with a search for lower electronic states and Berry phases (96 atoms): 101 s on 8 vCPUs (AMD EPYC 9755).", "LDA single points in our DFT code, with a search for lower electronic states and Berry phases (96 atoms): 104 s on 8 vCPUs (AMD EPYC 9755)."]}